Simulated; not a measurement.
{"formula": "Mg4BiSbN", "space_group": "Cmcm", "property": "Bader charges", "method": {"name": "r²SCAN, with Bader's analysis of the density", "program": "our DFT code", "known_error": "In our tests on over 100 crystals, our DFT code's and VASP's mean charges of an element differed by 0.01 e in the median, and by about 0.3 e at most, in perchlorates, where our DFT code's match a calculation with all the electrons."}, "notes": ["A Bader charge is not an oxidation state: in a salt it's usually smaller, and in an alloy it also counts how the atoms share the space.", "Our own script averages the atoms' charges, and gives any maximum of the density on a bond between two like atoms of a non-metal or metalloid to those atoms.", "Electrons between the atoms, as in an electride, count as an atom's unless the density has a maximum there.", "The values leave out spin–orbit coupling."], "values": {"mean_charges_e": {"Mg": 1.63, "Bi": -1.92, "Sb": -2.05, "N": -2.54}, "mean_basin_volumes_Å3": {"Mg": 6.2, "Bi": 46.9, "Sb": 46.6, "N": 20.5}}, "structure": {"cell": {"a": 6.132, "b": 14.767, "c": 6.131}, "sites": [["Mg", "4c", 0, 0.1028, 0.25], ["Mg", "4c", 0, 0.3931, 0.25], ["Mg", "8d", 0.25, 0.25, 0], ["Bi", "4c", 0, 0.5935, 0.25], ["Sb", "4c", 0, 0.9012, 0.25], ["N", "4c", 0, 0.2489, 0.25]], "relaxed_in": "r²SCAN", "starting_structure": "a calculated one from the Alexandria database"}, "ground_state": {"method": "r²SCAN", "program": "our DFT code", "energy_above_hull_meV_per_atom": 90, "magnetic_order": "none"}, "notes_on_the_results": {"notes": ["The remaining notes are on the crystal's structure and ground state.", "Spin–orbit coupling takes the ground state's density of states at the Fermi level from 0.39 to 0.23 per eV per atom."]}, "run_times": {"this_property": ["Our DFT code, r²SCAN single point with Bader charges (14 atoms, 320 k-points): 15 s on 16 vCPUs (AMD EPYC)."]}}